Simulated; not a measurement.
{"formula": "NiCu3", "space_group": "Cmmm", "property": "optical response and colour of a metal", "method": {"name": "r²SCAN", "program": "dft", "known_error": "In our tests on 21 metals, its reflectance near 633 nm missed the measured one by 4 percentage points in the median, but by 19 to 28 in copper, TiN and AuAl₂, and in an earlier test by 38 in VN."}, "notes": ["The spectrum is that of independent particles, without local fields or spin–orbit coupling. The free electrons' damping isn't calculated, but taken as 0.1 eV. The transitions between bands are smeared by 0.1 eV, and their lifetimes, which would smooth peaks and dips, are left out.", "A reflectance is a flat surface's at normal incidence, and the colour is that of its mirror reflection in daylight. They and ε are means over polarisations. The film is free-standing and has that mean ε, and the sunlight is AM1.5G. The sphere is far smaller than the wavelength, and a value for a range is a mean over photon energy.", "r²SCAN puts the filled d bands of Cu too high, so any transitions from them begin too low, in a true metal by some tenths of an eV. These are the figures of the magnetic order that is given, and can change much with that order. The plasma energy and colour can be far off if the moments are false.", "The lowest plasmon is taken as the first energy at which ε₁ rises through zero with an ε₂ under 2, or under 5 if that zero is sharp."], "caution": "The crystal's structure or ground state is in some doubt; see the notes after the results.", "structure": {"cell": {"a": 2.638, "b": 4.118, "c": 8.248}, "sites": [["Ni", "2a", 0, 0, 0], ["Cu", "2d", 0, 0, 0.5], ["Cu", "4l", 0, 0.5, 0.2471]], "relaxed_in": "r²SCAN", "starting_structure": "a calculated one from the Materials Project"}, "values": {"unscreened_plasma_energy_of_free_electrons_eV": 7.03, "least_unscreened_plasma_energy_over_polarisations_eV": 6.55, "polarisation_of_plasmon_and_onset": "none, as they are those of the mean ε", "lowest_plasmon_eV": null, "interband_onset_eV": null, "reflectance_percent": {"450 nm": 61, "550 nm": 67, "633 nm": 70, "650 nm": 70}, "permittivity_at_633_nm": {"ε1": -13, "ε2": 15}, "interband_ε2": {"0.5 eV": 56, "0.75 eV": 42, "1 eV": 28, "1.25 eV": 22, "1.5 eV": 17, "2 eV": 14, "3 eV": 7.9, "5 eV": 5.8}, "plasmonic_quality_−ε1/ε2_at_633_nm": 0.86, "colour_CIELAB": {"L*": 86, "a*": 0, "b*": 5, "C*": 5}, "sunlight_absorbed_by_an_opaque_piece_percent": 26, "daylight_through_a_10_nm_film_percent": 29, "width_of_hyperbolic_range_eV": 0.0, "absorption_of_a_small_sphere_in_water_um2_per_um3": {"400 to 700 nm": 21, "700 to 1350 nm": 3.6}, "mean_interband_ε2_from_800_to_2500_nm": 31}, "ground_state": {"method": "r²SCAN", "program": "dft", "energy_above_hull_meV_per_atom": 61, "magnetic_order": "ferromagnetic", "kind_of_order_is_decided_in_this_method": false}, "notes_on_the_results": {"notes": ["The free electrons' plasma energy is 7.03 eV (7.3 along a, 7.3 along b and 6.5 along c). The mean ε₁ first rises through zero at 4.67 eV, but with an ε₂ of 4.0 that is too damped to count as a plasmon. With such a loss a zero counts only if its width is under a fifth of its energy, and this one's width is 1.46 eV. The mean ε has no plasmon up to 24 eV.", "Up to 8 eV, the mean ε₂ of the transitions between bands has a local peak of 7.2 at 5.2 eV. It is already over 1 at 0.3 eV, the lowest energy that is looked at, so no onset is given.", "Between 0.5 and 5 eV, a small sphere of it in water absorbs with its most prominent peak at 4.28 eV, where its cross-section for each volume is 88 μm² per μm³ and ε is −2.1 + 4.5i for the polarisation that absorbs most. The sphere's plasmon needs ε₁ near −3.5 and a small ε₂.", "From 4.62 eV to 4.74 eV, ε₁ is negative for one polarisation and positive for another. But to count as hyperbolic it has to be larger in size than ε₂ in both, and no such range is 0.05 eV wide. Within that stretch it comes nearest at 4.68 eV, where ε is −0.39 + 3.9i along a, 0.19 + 4.3i along b and 0.41 + 3.8i along c.", "The remaining notes are on the crystal's structure and ground state.", "Another structure of this formula, one built by analogy with a form of PdCu₃, in space group P4/mmm, lies 36 meV per atom below the crystal.", "The magnetic order is undecided, since the lowest states are too close to rank with confidence. DFT often gives a metal weak moments that the real one lacks, so this one's may not be real."]}, "run_times": {"this_property": ["r²SCAN single point with independent-particle optics (4 atoms, 4,608 k-points, 2,304-point k-mesh for the optics, 61 bands, k·p interpolation between the k-points, spin-polarised): 2.6 min on 4 vCPUs (Intel Xeon 6975P-C)."]}}